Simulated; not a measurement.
{"formula": "GaS", "space_group": "P6_3/mmc", "property": "point defect", "of": {"defect": "Br on S's site"}, "method": {"name": "r²SCAN+rVV10 supercell at one k-point, searched from several starting structures in PBEsol, corrected for its size, and set against HSE06's band edges", "program": "VASP 6.6.1, with our DFT code for the band edges and the permittivity, and pydefect 0.10.1 for the correction", "known_error": "Twenty donors' levels were 0.15 eV from measured ones on average, but the seven deeper than 0.1 eV were 0.4 off and the worst 1.4; formation energies were 0.5 eV off for Schottky and Frenkel pairs, nearly all in halides, and a like calculation of neutral oxygen vacancies was 0.8 eV off."}, "notes": ["Charges from +1 to −1 were calculated, in a supercell of 56 atoms whose images lie 9.5 Å apart. There, at one mean-value k-point, away from Γ, VASP relaxed nine defect structures with PBEsol, and then, with r²SCAN+rVV10, the best at each charge that the defect held. A relaxation stops, often at its first step in the second functional, once it is predicted to gain under 4 meV more in the first or 8 meV in the second, and that gain is counted. One that runs out of steps may have up to 50 meV left. The size correction (after Kumagai and Oba) uses a static permittivity of 5.4 to 9.5 by axis.", "The remaining notes are on the crystal's structure and ground state.", "The gap in r²SCAN+rVV10 is typically 20 to 30% too narrow, by our tests."], "caution": "Some of these results are doubtful; see the notes after them.", "structure": {"cell": {"a": 3.581, "c": 15.507}, "sites": [["Ga", "4e", 0, 0, 0.1714], ["S", "4f", "1/3", "2/3", 0.1024]], "relaxed_in": "r²SCAN+rVV10", "starting_structure": "a calculated one from the Materials Project"}, "values": {"host_band_gap_eV": 2.4, "stable_charges": [1, 0, -1], "transition_levels": [{"charges": "+1/0", "above_valence_band_eV": 1.65, "below_conduction_band_eV": 0.75}, {"charges": "0/-1", "above_valence_band_eV": 1.86, "below_conduction_band_eV": 0.54}], "formation_energy_with_fermi_level_at_valence_band_top_eV": {"+1": -0.15, "0": 1.5, "-1": 3.36}, "formation_energy_with_fermi_level_in_mid_gap_eV": 1.05, "growth_for_these_energies": {"favours_the_defect": "most", "chemical_potentials_from_elements_at_0_K_eV": {"Br": -1.26, "S": -1.55}, "in_equilibrium_with": ["elemental Ga", "solid GaBr₂ from Alexandria"]}, "unpaired_electrons": {"+1": 0, "0": 1, "-1": 0}, "capture_of_a_carrier": {"charge_before": 0, "captures": "hole", "zero_phonon_line_eV": 1.65, "relaxation_energy_eV": 0.64, "mean_phonon_energy_meV": 21, "huang_rhys_factor": 30.4, "classical_barrier_to_nonradiative_capture_eV": 0.4, "emission_peak_if_radiative_eV": 1.01, "emission_width_at_300_K_eV": 0.44}}, "ground_state": {"method": "r²SCAN+rVV10", "program": "our DFT code", "energy_above_hull_meV_per_atom": 0, "magnetic_order": "none"}, "notes_on_the_results": {"notes": ["Aligned by the mean electrostatic potential, HSE06's valence-band top lies 0.28 eV below r²SCAN+rVV10's, and its conduction-band bottom 0.21 eV above r²SCAN+rVV10's, whose gap is 1.91 eV with the supercell's settings. Unless it is said below, a deep level stays put while those edges move, so its depth changes by that edge's shift.", "At a charge of +1, it has 3 Ga at 2.57 to 2.60 Å, where S had 3 Ga at 2.33 Å. At a charge of 0, with one unpaired electron and 31% of the atoms' spin on one Ga, it has 2 Ga at 2.51 Å, where S had 3 Ga at 2.33 Å, and one Ga atom has moved 0.8 Å away from the defect's site. At a charge of −1, it has 2 Ga at 2.49 Å, where S had 3 Ga at 2.33 Å, and one Ga atom has moved 1.2 Å away from the defect's site.", "At a charge of 0 the defect can capture a hole from the valence-band top, which frees 1.65 eV. The atoms then move, by 4.9 amu^½ Å in mass-weighted distance, and give 0.64 eV to phonons, so the emission peaks at 1.01 eV. Of that relaxation, 0.08 eV is the correction for the cell's size, mostly for the ions' polarisation beyond it. The motion and its forces are only those within the cell. By the forces that set off that motion, the phonons' mean energy is 21 meV, and so the Huang–Rhys factor is 30. That makes the band 0.27 eV wide at half its height in the cold, and 0.44 eV at 300 K. The two states' parabolas cross 0.40 eV up, which is the classical barrier to capture without light. Any error in HSE06's gap passes into these energies. Stiff modes rule the phonons' mean energy, so the Huang–Rhys factor is a lower bound. In our tests in GaN, this method's emission peaks were 0.15 to 0.9 eV too low.", "Br₂ is taken as no richer than at 1000 K and 1 bar, and all else is at 0 K. With the Fermi level less than 0.15 eV above the valence-band top its energy is below zero, so it would form until it had pushed the Fermi level back.", "The charge 0 is stable by only 0.11 eV, which is within this method's error, so it may not be stable at all. Only the nearest neighbours are listed, so longer bonds may be left out."]}, "run_times": {"this_property": ["Our DFT code, r²SCAN single point, 2 runs (8 atoms): 4 s (98 k-points) and 6 s (363 k-points) on 4 vCPUs (Intel Xeon 6975P-C).", "Our DFT code, r²SCAN single point with band energies, 5 runs (8 atoms): from 4 s (98 k-points, bands at 17 k-points) to 8 s (98 k-points, bands at 15 k-points) on 4 vCPUs, summing to 27 s.", "Our DFT code, HSE06 single point with band energies, 2 runs (8 atoms, 98 k-points): 15 s (bands at 1 k-point) and 34 s (bands at 2 k-points) on 16 vCPUs.", "Our DFT code, r²SCAN DFPT Γ-point phonons, permittivity and Born charges with their ground state (8 atoms, 128 k-points, 128-point k-mesh for the density and further k-points of its own for the field's response): 15 s on 16 vCPUs (AMD EPYC).", "pydefect, finite-size charge corrections, 10 runs: 2 s each on 4 vCPUs, summing to 20 s.", "Its runs, timed or not, include those on the perfect crystal, and any on an element, but not those behind its hull of competing phases."]}}